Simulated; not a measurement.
{"title": "Dissociative adsorption, on bare Mo(110): MoF₆ dissociates at its bond to F", "sort": "dissociative adsorption", "process": "Steps of this sort occur in chemical vapour and atomic layer deposition. These molecules and this surface are one of many combinations that were calculated for comparison, and need not be a working process.", "equation": "MoF₆ → MoF₅* + F*", "notation": "A star marks what is bound to the surface.", "surface": "bare Mo(110)", "molecules": ["MoF₆, molybdenum hexafluoride"], "series": [{"series": "on several surfaces: MoF₆ dissociates at its bond to F", "what_changes": "the surface", "here": "bare Mo(110)"}, {"series": "on bare Mo(110): MF₆ dissociates at its bond to F", "what_changes": "the central atom M", "here": "Mo"}, {"series": "on bare Mo(110): MoL₆ dissociates at its bond to L", "what_changes": "the ligand L", "here": "F"}], "method": {"slab": "The slab was cut from the bulk crystal, with 4 atomic layers. The lowest 2 are held at the bulk's places. The cell has r²SCAN+rVV10's own lattice constants. For this record DFT relaxed all but the 32 held atoms of the slab's 64 (Mo₆₄), in a periodic cell of 10.89 by 10.89 Å at 109° (1.12 nm²) that is 25 Å high.", "dft": "Plane-wave PAW DFT in our DFT code, with a cutoff of 570 eV (around which the plane waves fade out), a 3×3 mesh of k-points centred on Γ, Gaussian smearing of 0.2 eV and a dipole correction. Each gas is one molecule in a box, at the same cutoff. Structures were converged on r²SCAN+rVV10's own forces, to 0.03 eV/Å unless a doubt says otherwise, by our optimiser, in which a learned potential only chooses the next point. Each energy is then a single point with a search for lower electronic states, magnetic ones included. The values in rev-vdW-DF2 and RPBE are such single points on r²SCAN+rVV10's structures, and not those methods' own minima or saddles. RPBE has no dispersion term, so can put a state that dispersion binds, as it does a large adsorbed molecule, far too high.", "search": "Paths were searched with the potential PET-MAD (PET-MAD-S 1.6, learned from r²SCAN without spin), with D3(BJ) added. From 6 choices of reacting atoms it relaxed 224 poses with the bonds half made, tried to climb from 39 of them to saddles, and drove the bonds from 20 other starts, and found 13 paths, repeats included. The choices were of these sorts: over one Mo atom; with the molecule's Mo brought to a Mo atom bonded to ten Mo, and its F to a Mo atom bonded to ten Mo; with only the ligand brought to a Mo atom bonded to ten Mo. A second learned potential made 177 further searches for saddles and relaxed 200 poses of the adsorbed gas. The path that is given began as the second potential's proposal. 5 of the lowest paths were then tried in DFT. The record gives one that runs downhill from the gas if there is one, and otherwise the lowest, preferring those without side reactions. Each saddle has a negative curvature in DFT, and was followed down on both sides. A lower path, or another reaction altogether, may exist. Any barrier between the gas and the path's start wasn't searched for in DFT.", "zero_point_terms": "They are harmonic, from the vibrations of 8 atoms at and around the reacting bonds, with all the others held. Each is for r²SCAN+rVV10's own states, and needn't suit a method whose value is between others.", "warnings": "The optimiser's points go through the program's interface for dynamics, which can warn of a trajectory's energy whenever the search jumps to an unrelated structure. A real change of electronic state at a given structure shows against its single point, and is then listed as a doubt."}, "known_errors": ["This sort of step missed our check against measurements. Against 10 barriers from the gas to the dissociation of H₂, CH₄ and NH₃ on elemental metals, derived from experiments, r²SCAN+rVV10 was off by 0.34 eV on average (55% of their mean size), and too low in 9. Of 24 differences over 0.3 eV between those cases, r²SCAN+rVV10 had the right sign in 24, and was off by 0.26 eV (35%) on average. Most of the references are for a rigid face, where ours relaxes. That of H₂ on Ru is on the way in from the gas, where ours is a later saddle. No precursor was checked.", "In 97 random steps of this kind, searched with one potential, a second search with twice the tries found a path more than 0.1 eV lower, or one with no barrier, in 16, where barriers averaged 0.9 eV. Three slower ones hadn't ended, and neither search can find a mechanism that wasn't among its routes.", "On our structures, mostly of non-metals, VASP's single points repeated 133 of r²SCAN+rVV10's barriers to 0.008 eV on average (1% of their mean size), and 159 reaction energies to 0.012 eV (1%). A finer k-mesh moved such values by under 0.01 eV on average (under 1%), and by 0.17 eV at most.", "Energies are electronic ones, extrapolated to no smearing, with no zero-point, thermal or entropy terms and no spin–orbit coupling. They hold for this slab and coverage, and the slab's size wasn't varied for this case."], "doubts": ["Some of these results are doubtful; see the notes after them."], "reacting_bonds": {"site_and_mechanism": "over one Mo atom", "bonds_to_break": ["Mo65–F66"], "pairs_that_the_search_drew_together": ["Mo65–Mo52", "F66–Mo52"]}, "outcome": "One saddle was found on the path.", "values": [{"quantity": "barrier, for a later part of the step, with further reactions", "definition": "The energy of the saddle less that of the path's start. It isn't that of the equation as written, since other bonds have changed too (in the path's start, Mo49–Mo65, Mo55–F69, Mo59–F69, Mo60–F69, Mo61–Mo65 and Mo64–Mo65 formed, and Mo65–F69 parted).", "eV": null, "withheld_because": ["What the step parts has already parted in the path's start, and lies closer again at the saddle. So the path doesn't climb from the step's reactant, and that saddle may be a later rearrangement's."]}, {"quantity": "saddle's energy from the gas, for a later part of the step", "definition": "The energy of the saddle less that of the reactants apart. It's negative where the saddle lies below the gas's level.", "eV": null, "withheld_because": ["What the step parts has already parted in the path's start, and lies closer again at the saddle. So the path doesn't climb from the step's reactant, and that saddle may be a later rearrangement's."]}, {"quantity": "reverse barrier, for a part of the step, with further reactions", "definition": "The energy of the saddle less that of the path's end. It isn't that of the equation as written, since other bonds have changed too (in the path's end, Mo49–Mo65, Mo59–F69, Mo60–F69, Mo61–Mo65, Mo64–Mo65 and Mo64–F69 formed, and Mo65–F69 parted).", "eV": null, "withheld_because": ["What the step parts has already parted in the path's start, and lies closer again at the saddle. So the path doesn't climb from the step's reactant, and that saddle may be a later rearrangement's."]}, {"quantity": "adsorption energy", "definition": "The energy of the adsorbed complex less that of the reactants apart. It's negative where the gas binds, before it reacts. Only places near the reacting sites were searched.", "eV": {"r²SCAN+rVV10": -3.39, "rev-vdW-DF2": -2.59, "RPBE": -1.41}, "agreement": "The slab's 2 methods with dispersion agree on the sign, and span 0.80 eV, or 24% of r²SCAN+rVV10's value. RPBE, without dispersion, has the same sign as r²SCAN+rVV10.", "zero_point_term_to_add_eV": {"r²SCAN+rVV10": -0.03}}, {"quantity": "reaction energy, with further reactions", "definition": "The energy of the path's end less that of the reactants apart. It's negative where the step releases energy. The product is the minimum in which this path ends, and may not be the lowest. It isn't that of the equation as written, since other bonds have changed too (in the path's end, Mo49–Mo65, Mo59–F69, Mo60–F69, Mo61–Mo65, Mo64–Mo65 and Mo64–F69 formed, and Mo65–F69 parted).", "eV": {"r²SCAN+rVV10": -5.63, "rev-vdW-DF2": -4.87, "RPBE": -3.31}, "agreement": "The slab's 2 methods with dispersion agree on the sign, and span 0.76 eV, or 13% of r²SCAN+rVV10's value. RPBE, without dispersion, has the same sign as r²SCAN+rVV10.", "zero_point_term_to_add_eV": {"r²SCAN+rVV10": -0.04}}], "notes": ["No rate is given, since the barrier or the vibrations that were calculated don't support one."], "states": {"about": "All of these are r²SCAN+rVV10's, unless a key names another method. An atom's number is its place in the cell, and a bonded neighbour is any atom within about 1.3 times the sum of the covalent radii, which at a saddle can be a mere contact. Energies count from the surface before the step, with any arriving gas far away. An imaginary wavenumber is from DFT's curvature along a direction that the optimiser's model gave, so its size is a lower limit. Atoms' moments are Hirshfeld's. Where a molecule has no bound empty level, its LUMO is a state of its box. A d band's centre is taken from 10 eV below the Fermi level to 5 eV above. The dipole is the whole cell's, and is positive where its positive end is on top.", "in_order": [{"state": "the surface before the step", "is": "a minimum", "bonded_neighbours_Å": {"Mo52": "10 Mo at 2.65 to 3.14"}, "bader_charges_e": {"Mo52": -0.07}, "work_function_eV": 4.74, "d_band_centres_from_the_fermi_level_eV": {"Mo52": -0.34}, "dipole_e_Å": 0.08}, {"state": "the arriving gas", "is": "a molecule of MoF₆", "lengths_Å": {"Mo65–F66": 1.83}, "bonded_neighbours_Å": {"Mo65": "F70 1.83, F71 1.83, F67 1.83, F69 1.83, F68 1.83, F66 1.83", "F66": "Mo65 1.83"}, "bader_charges_e": {"Mo65": 3.25, "F66": -0.54}, "homo_lumo_gap_eV": {"r²SCAN+rVV10": 4.87}}, {"state": "the adsorbed complex", "is": "a minimum off the path, the lowest that was found with the gas whole, which may lie at another site", "energy_eV": -3.39, "lengths_Å": {"Mo65–F66": 2.07, "F71–Mo64": 2.07, "F69–Mo49": 2.07}, "bonded_neighbours_Å": {"Mo49": "F69 2.07, 11 Mo at 2.65 to 3.30", "Mo64": "F71 2.07, 11 Mo at 2.65 to 3.30", "Mo65": "F68 1.87, F70 1.87, F69 2.04, F71 2.04, F66 2.07, F67 2.07, Mo64 3.21, Mo49 3.21", "F66": "Mo65 2.07, Mo61 2.11", "F69": "Mo65 2.04, Mo49 2.07", "F71": "Mo65 2.04, Mo64 2.07"}, "bader_charges_e": {"Mo49": 0.24, "Mo64": 0.24, "Mo65": 2.37, "F66": -0.71, "F69": -0.71, "F71": -0.71, "sum over the atoms from the gas": -1.64}, "moments_muB": {"cell": 1.64, "Mo49": -0.03, "Mo64": -0.03, "Mo65": 1.41, "F66": 0.04, "F69": 0.03, "F71": 0.03}, "work_function_eV": 5.86, "dipole_e_Å": -0.63, "other_bonds_since_the_reactants": "Mo49–Mo65, Mo49–F69, Mo52–F67, Mo61–F66, Mo64–Mo65 and Mo64–F71 formed"}, {"state": "the path's start", "is": "a minimum", "energy_eV": -5.97, "lengths_Å": {"Mo65–F66": 4.57, "Mo65–Mo52": 3.0, "F66–Mo52": 3.66}, "bonded_neighbours_Å": {"Mo52": "F70 2.16, 11 Mo at 2.63 to 3.19", "Mo65": "F68 1.88, F71 2.02, F70 2.03, F67 2.03, Mo64 2.46, Mo49 2.89, Mo52 3.00, Mo61 3.05", "F66": "Mo63 2.12, Mo51 2.26, Mo62 2.34"}, "bader_charges_e": {"Mo52": 0.31, "Mo65": 1.48, "F66": -0.74, "sum over the atoms from the gas": -2.76}, "moments_muB": {"cell": 0.57, "Mo52": 0.0, "Mo65": 0.58, "F66": 0.0}, "work_function_eV": 5.08, "dipole_e_Å": -0.16, "other_bonds_since_the_reactants": "Mo49–Mo65, Mo49–F71, Mo51–F66, Mo52–F70, Mo55–F69, Mo59–F69, Mo60–F69, Mo61–Mo65 and 4 more formed, and Mo65–F69 parted"}, {"state": "the saddle", "is": "a saddle", "energy_eV": -3.33, "lengths_Å": {"Mo65–F66": 2.35, "Mo65–Mo52": 2.8, "F66–Mo52": 2.16}, "imaginary_wavenumber_per_cm": 30, "bonded_neighbours_Å": {"Mo52": "F66 2.16, 11 Mo at 2.63 to 3.21", "Mo65": "F70 1.84, F68 1.85, F67 1.87, F69 2.09, F71 2.15, F66 2.35, Mo52 2.80, Mo64 2.95, Mo49 3.42", "F66": "Mo52 2.16, Mo51 2.17, Mo65 2.35"}, "bader_charges_e": {"Mo52": 0.21, "Mo65": 2.22, "F66": -0.74, "sum over the atoms from the gas": -1.72}, "moments_muB": {"cell": 0.87, "Mo52": -0.09, "Mo65": 0.73, "F66": 0.0}, "work_function_eV": 5.74, "dipole_e_Å": -0.56, "other_bonds_since_the_reactants": "Mo49–Mo65, Mo49–F71, Mo51–F66, Mo64–Mo65 and Mo64–F69 formed"}, {"state": "the path's end", "is": "a minimum", "energy_eV": -5.63, "lengths_Å": {"Mo65–F66": 4.61, "Mo65–Mo52": 2.8, "F66–Mo52": 3.76}, "bonded_neighbours_Å": {"Mo52": "F70 2.18, 11 Mo at 2.66 to 3.18", "Mo65": "F68 1.87, F71 1.99, F70 2.01, F67 2.03, Mo64 2.54, Mo49 2.79, Mo52 2.80, Mo61 3.18", "F66": "Mo63 2.13, Mo51 2.26, Mo62 2.30"}, "bader_charges_e": {"Mo52": 0.31, "Mo65": 1.5, "F66": -0.74, "sum over the atoms from the gas": -2.7}, "moments_muB": {"cell": 0.39, "Mo52": -0.02, "Mo65": 0.37, "F66": 0.0}, "work_function_eV": 5.0, "dipole_e_Å": -0.11, "other_bonds_since_the_reactants": "Mo49–Mo65, Mo49–F71, Mo51–F66, Mo52–F70, Mo59–F69, Mo60–F69, Mo61–Mo65, Mo61–F67 and 4 more formed, and Mo65–F69 parted"}]}, "structures": {"about": "Positions in Å of the reacting groups and the atoms that hold them, with the vacuum along +z. The slab is periodic in its plane, so two bonded atoms may be printed a cell apart. The minima and saddles are r²SCAN+rVV10's.", "the path's start": "Mo49 3.66 5.20 12.63; Mo51 5.52 -0.03 12.63; Mo52 4.56 2.56 12.70; Mo55 8.09 0.03 12.63; Mo59 0.09 -0.05 12.59; Mo60 -0.95 2.58 12.60; Mo61 0.87 5.17 12.75; Mo62 3.67 -2.61 12.62; Mo63 2.63 0.03 12.59; Mo64 1.81 2.56 12.54; Mo65 2.53 3.52 14.69; F66 3.94 -0.78 14.05; F67 1.05 4.90 14.87; F68 1.62 2.28 15.77; F69 -1.19 0.83 14.05; F70 4.29 2.52 14.84; F71 3.71 5.16 14.72", "the saddle": "Mo49 3.68 5.12 12.71; Mo51 5.48 0.00 12.63; Mo52 4.49 2.62 12.66; Mo55 8.16 0.01 12.58; Mo59 -0.02 0.00 12.57; Mo60 -0.92 2.55 12.55; Mo61 0.87 5.15 12.57; Mo62 3.64 -2.58 12.59; Mo63 2.67 -0.02 12.57; Mo64 1.84 2.51 12.66; Mo65 3.32 2.81 15.20; F66 4.78 1.22 14.28; F67 2.55 3.74 16.62; F68 2.76 1.16 15.81; F69 1.38 3.24 14.55; F70 4.98 3.01 15.96; F71 3.44 4.90 14.71", "the path's end": "Mo49 3.68 5.21 12.63; Mo51 5.48 -0.02 12.61; Mo52 4.53 2.60 12.71; Mo55 8.11 0.00 12.56; Mo59 0.07 -0.05 12.61; Mo60 -0.99 2.60 12.59; Mo61 0.89 5.18 12.77; Mo62 3.69 -2.64 12.63; Mo63 2.70 -0.01 12.58; Mo64 1.87 2.53 12.60; Mo65 2.82 3.57 14.71; F66 3.97 -0.86 14.07; F67 1.21 4.78 14.88; F68 2.01 2.21 15.70; F69 0.13 1.59 14.04; F70 4.59 2.63 14.88; F71 3.82 5.29 14.74"}, "notes_on_the_results": {"doubts": ["At the path's start Mo65–F66 parted already. No saddle was located for that, and one may lie higher.", "By the path's start, Mo49–Mo65, Mo55–F69, Mo59–F69, Mo60–F69, Mo61–Mo65 and Mo64–Mo65 formed, and Mo65–F69 parted too. The equation doesn't show that, and the energies include it.", "By the path's end, Mo64–F69 formed too. The equation doesn't show that, and the energies include it.", "A lower electronic state turned up at the path's start, and was relaxed there. The path itself was followed in a higher one.", "Another proposed path, which might be lower, came to nothing in DFT. It reacted in another way first.", "One of the potential's lowest adsorbed complexes reacted as DFT relaxed it, by this step or another, so there may be a way with no barrier, or a deeper well before the saddle.", "The single point of the saddle has a force of 0.44 eV/Å, where the run that made its structure had 0.02. That run had no spin, and the single point has moments.", "The single point of the path's end has a force of 0.11 eV/Å, where the run that made its structure had 0.02. That run had no spin, and the single point has moments."]}, "run_times": ["search for the step's paths with the learned potential PET-MAD and D3(BJ) (71 atoms): 3,271 s on 16 vCPUs (AMD EPYC).", "first guesses at the step's saddles with the learned potential PET-MAD and D3(BJ) (71 atoms): 177 s on 16 vCPUs (AMD EPYC).", "searches for saddles and their ends with a learned potential, and not DFT, 3 runs (71 atoms): 47 to 435 s each on one shared H100.", "turning groups about their bonds, with no energies: 2 s on 4 vCPUs (AMD EPYC).", "relaxations with a learned potential, and not DFT, 2 runs (71 atoms): 29 to 42 s each on one shared H100.", "checks of the proposed structures with the learned potential PET-MAD and D3(BJ), 2 runs (71 atoms): 12 to 88 s each on 8 vCPUs (AMD EPYC).", "r²SCAN+rVV10 relaxation in our DFT code, with the learned potential PET-MAD choosing the steps, 9 runs (64 to 71 atoms): 114 to 984 s each on 16 vCPUs (AMD EPYC, Intel Xeon).", "r²SCAN+rVV10 single point in our DFT code, with a search for lower electronic states, 12 runs (64 to 71 atoms): 662 to 2,213 s each on 16 vCPUs (AMD EPYC, Intel Xeon).", "r²SCAN+rVV10 relaxation of a molecule in our DFT code, with the learned potential PET-MAD choosing the steps (7 atoms): 20 s on 8 vCPUs (AMD EPYC).", "r²SCAN+rVV10 single point of a molecule in our DFT code, with a search for lower electronic states (7 atoms): 27 s on 8 vCPUs (AMD EPYC).", "r²SCAN+rVV10 search for saddles and their ends in our DFT code, with the learned potential PET-MAD choosing the steps (71 atoms): 17,745 s on 16 vCPUs (AMD EPYC).", "r²SCAN+rVV10 relaxation in our DFT code, with the learned potential PET-MAD choosing the steps, 5 runs (71 atoms): 515 to 2,615 s each on 32 vCPUs (AMD EPYC, Intel Xeon).", "r²SCAN+rVV10 single point in our DFT code, with a search for lower electronic states, 5 runs (71 atoms): 297 to 521 s each on 32 vCPUs (AMD EPYC).", "search for the lowest product with the learned potential PET-MAD and D3(BJ) (71 atoms): 343 s on 16 vCPUs (AMD EPYC).", "rev-vdW-DF2 single point of a molecule in our DFT code, with a search for lower electronic states (7 atoms): 30 s on 8 vCPUs (AMD EPYC).", "RPBE single point of a molecule in our DFT code, with a search for lower electronic states (7 atoms): 18 s on 8 vCPUs (AMD EPYC).", "rev-vdW-DF2 single point in our DFT code, with a search for lower electronic states (64 atoms): 465 s on 16 vCPUs (AMD EPYC).", "RPBE single point in our DFT code, with a search for lower electronic states (64 atoms): 399 s on 16 vCPUs (AMD EPYC).", "rev-vdW-DF2 single points on 3 structures in our DFT code, with a search for lower electronic states (71 atoms): 677 s on 32 vCPUs (AMD EPYC).", "RPBE single points on 3 structures in our DFT code, with a search for lower electronic states (71 atoms): 1,004 s on 32 vCPUs (Intel Xeon).", "r²SCAN+rVV10 force constants by finite differences in our DFT code, 3 runs (64 to 71 atoms): 288 to 2,843 s each on 16 vCPUs (AMD EPYC).", "r²SCAN+rVV10 force constants by finite differences in our DFT code (7 atoms): 226 s on 8 vCPUs (AMD EPYC).", "r²SCAN+rVV10 force constants by finite differences in our DFT code, 2 runs (71 atoms): 2,438 to 3,699 s each on 32 vCPUs (AMD EPYC, Intel Xeon).", "rev-vdW-DF2 single point in our DFT code, with a search for lower electronic states (71 atoms): 202 s on 32 vCPUs (AMD EPYC).", "RPBE single point in our DFT code, with a search for lower electronic states (71 atoms): 140 s on 32 vCPUs (AMD EPYC)."]}